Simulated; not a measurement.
{"formula": "MgFe2O4", "space_group": "Imma", "property": "the gap and the moments in a hybrid functional", "method": {"name": "a hybrid functional, starting from the crystal as relaxed in r²SCAN+U (U = 2.5 eV on Fe)", "program": "dft", "settings": {"hybrid": "r2SCAN0"}, "run_in": "r²SCAN0", "as_run": ["The DFT code calculated the crystal as relaxed in r²SCAN+U, with no atom moved and in its magnetic order, in r²SCAN0, which has 25% exact exchange at every range, with the rest of exchange and correlation from r²SCAN."], "in_general": "Bands and any moments are made self-consistent in the hybrid from the ground state's magnetic order, with atoms held and without spin–orbit coupling. The less a crystal screens, the more exact exchange it needs. In our tests against 125 nonmagnetic solids' measured gaps, HSE06 was mostly nearer where PBE0 gave under 5 eV, which averaged 0.5 too wide. PBE0 was nearer above. Beyond 6.5 eV both fell short. The DFT code gives the levels and the moments, and our own scripts find the band edges among them.", "caveats": ["The real crystal is a cubic spinel that is mostly inverse, with Mg and Fe mixed on the octahedral sites. This is an ordered model of the wholly inverse one, in Imma, whose a and b axes lie at 45° to the cube's."]}, "notes": ["The DFT code calculated the crystal as relaxed in r²SCAN+U, with no atom moved and in its magnetic order, in r²SCAN0, which has 25% exact exchange at every range, with the rest of exchange and correlation from r²SCAN."], "structure": {"cell": {"a": 5.928, "b": 5.93, "c": 8.367}, "sites": [["Mg", "4a", 0, 0, 0], ["Fe", "4c", 0.25, 0.25, 0.25], ["Fe", "4e", 0, 0.25, 0.6194], ["O", "8h", 0, 0.0133, 0.2483], ["O", "8i", 0.2406, 0.25, 0.0117]], "relaxed_in": "r²SCAN+U (U = 2.5 eV on Fe)", "starting_structure": "a guess, made by putting its elements into the structure of NiFe2O4 from the Materials Project"}, "values": {"band_gap_by_r²SCAN0_in_eV": 4.2}, "notes_on_the_results": {"notes": ["Band gap (r²SCAN0): 4.20 eV, from the top of the valence bands at Γ in the spin of the positive moments to the bottom of the conduction bands at Γ in the other. The least direct gap within one spin is 4.59 eV, at Γ. r²SCAN+U's own gap is 1.83 eV, and its least direct gap within one spin is 2.28 eV.", "Moments in r²SCAN0: Fe1 4.08 (3.94 before), Fe2 3.92 (3.78 before) μB, with a net moment of 0.00 μB per formula unit."]}, "run_times": {"this_calculation": ["r²SCAN0 single point with band energies (14 atoms, 48 k-points, bands at 1 k-point, spin-polarised): 24 s on 16 vCPUs (AMD EPYC)."]}}